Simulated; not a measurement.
{"material": "monolayer h-BN on Tl(0001)", "family": "monolayer boron nitride on conductors", "design": {"channel": "h-BN", "contact": "Tl", "face": null}, "system": "monolayer h-BN on Tl(0001)", "channel": "h-BN", "contact": "Tl", "contact_structure": "hcp", "contact_face": "(0001)", "method": "One unstrained sheet on a slab of the contact, relaxed in r²SCAN+rVV10 by our DFT code, with 0.1 eV of Gaussian smearing, from a structure that the learned potential PET-MAD had chosen and relaxed. The free sheet's HSE06 band edges, with spin–orbit shifts from r²SCAN in VASP, are placed by the electrostatic potential at the sheet's innermost atoms. The values are the cells' weighted mean.", "check_against_measurements": {"summary": "Against published spectra on nine clean conductors (graphite, and faces of Cu, Ni, Pt, Ir, Rh and Ru, such as those of Fernandez et al.), the hole barriers were all too low, by 0.49 eV on average. The change from one contact to another was 0.40 eV off (root mean square), against 0.93 for predicting no change, or 0.39 against 0.52 without Ni. Rh counts at the upper of its two bands, and Ru at an upper band that was read by eye from a figure of Brugger et al. (2008). With the value that they state, the change is 1.14 eV off, against 1.44. A tenth measured contact gave no result. The other properties, the metallic compounds and the layered conductors but graphite weren't compared. These figures are from single relaxations, with no second start close to the contact.", "properties": {"hole barrier": {"bar": "missed, with an error in a change of 1.14 eV if Ru counts at its source's own value, against a bar of 0.40 and 1.44 for predicting no change, though the least resolved change rests on the 0.40 eV that its upper band gives", "least_change_taken_as_resolved": "0.4 eV"}}}, "known_limit": "A grown sheet's large moiré, with its tightly and loosely bound regions, isn't represented. Free h-BN's calculated conduction edge lies at Γ and near the vacuum level, so it is probably a diffuse state outside the sheet, which a contact would move. It was shifted rigidly all the same. The barrier to the sheet's own band at K is about 0.5 eV higher.", "limits": "This is an ideal, clean and static contact to an undoped sheet, unlike a metal that is evaporated straight onto one. The free sheet's edges are moved rigidly, which leaves out the contact's screening of the gap and the mixing of their states. Barriers read from transistors can be far lower. Only pure Fe, Co and Ni have spin, and no charge density wave is looked for, though a contact's free top layer can relax into one. The sheet can shift one thin slab's work function by up to about 0.3 eV.", "definitions": "The electron barrier is the sheet's conduction edge less the Fermi level, and the hole barrier the Fermi level less its valence edge. The spacing is between the two facing planes of atoms. The work of separation parts the two without letting either relax.", "free_sheet": {"structure": "honeycomb", "lattice_A": [2.499, 2.499], "ionisation_energy_eV": 6.576, "electron_affinity_eV": 0.955}, "values": {"electron_barrier_eV": 2.138, "hole_barrier_eV": 3.483, "work_function_of_slab_underside_eV": 3.583, "vacuum_level_change_on_adding_sheet_eV": -0.413, "rigid_work_of_separation_J_per_m2": 0.293, "spacing_between_outer_planes_A": 3.537}, "cells": [{"contact_thickness": "4 planes", "contact_strains": [-0.0119, -0.0119], "area_A2": 135.25, "weight": 0.5, "values": {"electron_barrier_eV": 2.077, "hole_barrier_eV": 3.544, "work_function_of_slab_underside_eV": 3.495, "vacuum_level_change_on_adding_sheet_eV": -0.393, "rigid_work_of_separation_J_per_m2": 0.298, "spacing_between_outer_planes_A": 3.524}, "largest_force_eV_per_A": 0.031, "structure_from_learned_potential": {"cell_A": [[12.497, 0.0, 0.0], [-6.249, 10.823, 0.0], [0.0, 0.0, 25.857]], "symbols": ["B", "N", "B", "N", "B", "N", "B", "N", "B", "N", "B", "N", "B", "N", "B", "N", "B", "N", "B", "N", "B", "N", "B", "N", "B", "N", "B", "N", "B", "N", "B", "N", "B", "N", "B", "N", "B", "N", "B", "N", "B", "N", "B", "N", "B", "N", "B", "N", "B", "N", "Tl", "Tl", "Tl", "Tl", "Tl", "Tl", "Tl", "Tl", "Tl", "Tl", "Tl", "Tl", "Tl", "Tl", "Tl", "Tl", "Tl", "Tl", "Tl", "Tl", "Tl", "Tl", "Tl", "Tl", "Tl", "Tl", "Tl", "Tl", "Tl", "Tl", "Tl", "Tl", "Tl", "Tl", "Tl", "Tl", "Tl", "Tl", "Tl", "Tl", "Tl", "Tl", "Tl", "Tl", "Tl", "Tl", "Tl", "Tl", "Tl", "Tl", "Tl", "Tl"], "positions_A": [[8.063, 1.932, 18.854], [8.062, 3.374, 18.844], [6.812, 4.094, 18.85], [6.811, 5.538, 18.843], [5.562, 6.259, 18.847], [5.562, 7.704, 18.836], [4.311, 8.426, 18.85], [4.312, 9.868, 18.851], [3.062, 10.59, 18.857], [3.063, 12.033, 18.855], [10.561, 1.931, 18.857], [10.561, 3.374, 18.844], [9.311, 4.096, 18.85], [9.31, 5.539, 18.847], [8.061, 6.26, 18.851], [8.062, 7.704, 18.845], [6.812, 8.425, 18.843], [6.812, 9.868, 18.842], [5.562, 10.589, 18.856], [5.562, 12.032, 18.852], [13.06, 1.929, 18.853], [13.061, 3.374, 18.843], [11.81, 4.096, 18.845], [11.811, 5.539, 18.843], [10.56, 6.26, 18.855], [10.561, 7.703, 18.853], [9.312, 8.425, 18.857], [9.312, 9.868, 18.85], [8.062, 10.589, 18.851], [8.061, 12.032, 18.846], [15.558, 1.932, 18.853], [15.559, 3.374, 18.85], [14.311, 4.096, 18.851], [14.311, 5.539, 18.845], [13.061, 6.26, 18.85], [13.06, 7.702, 18.848], [11.811, 8.424, 18.856], [11.811, 9.868, 18.845], [10.561, 10.59, 18.852], [10.56, 12.033, 18.844], [18.058, 1.932, 18.85], [18.06, 3.374, 18.847], [16.809, 4.096, 18.855], [16.81, 5.54, 18.848], [15.561, 6.261, 18.851], [15.56, 7.704, 18.844], [14.309, 8.424, 18.85], [14.309, 9.868, 18.844], [13.06, 10.589, 18.846], [13.06, 12.033, 18.845], [0.002, -0.034, 15.413], [3.374, 0.797, 15.396], [0.947, 3.273, 15.436], [-1.424, 5.787, 15.418], [-3.874, 8.271, 15.419], [6.73, 1.628, 15.436], [4.317, 4.127, 15.413], [1.911, 6.604, 15.399], [-0.502, 9.13, 15.414], [10.068, 2.48, 15.408], [7.668, 4.974, 15.397], [5.266, 7.466, 15.437], [2.873, 9.941, 15.401], [-0.481, 1.943, 12.584], [2.884, 2.775, 12.584], [0.481, 5.273, 12.584], [-1.923, 7.77, 12.584], [-4.326, 10.268, 12.584], [6.249, 3.608, 12.584], [3.845, 6.105, 12.584], [1.442, 8.603, 12.584], [5.287, 0.278, 12.584], [9.613, 4.44, 12.584], [7.21, 6.938, 12.584], [4.807, 9.435, 12.584], [8.652, 1.11, 12.584], [0.0, 0.0, 9.828], [3.365, 0.832, 9.828], [0.961, 3.33, 9.828], [-1.442, 5.828, 9.828], [-3.845, 8.325, 9.828], [6.729, 1.665, 9.828], [4.326, 4.163, 9.828], [1.923, 6.66, 9.828], [-0.481, 9.158, 9.828], [10.094, 2.498, 9.828], [7.69, 4.995, 9.828], [5.287, 7.493, 9.828], [2.884, 9.99, 9.828], [-0.481, 1.943, 7.0], [2.884, 2.775, 7.0], [0.481, 5.273, 7.0], [-1.923, 7.77, 7.0], [-4.326, 10.268, 7.0], [6.249, 3.608, 7.0], [3.845, 6.105, 7.0], [1.442, 8.603, 7.0], [5.287, 0.278, 7.0], [9.613, 4.44, 7.0], [7.21, 6.938, 7.0], [4.807, 9.435, 7.0], [8.652, 1.11, 7.0]]}, "structure_after_dft": {"cell_A": [[12.497, 0.0, 0.0], [-6.249, 10.823, 0.0], [0.0, 0.0, 25.857]], "symbols": ["B", "N", "B", "N", "B", "N", "B", "N", "B", "N", "B", "N", "B", "N", "B", "N", "B", "N", "B", "N", "B", "N", "B", "N", "B", "N", "B", "N", "B", "N", "B", "N", "B", "N", "B", "N", "B", "N", "B", "N", "B", "N", "B", "N", "B", "N", "B", "N", "B", "N", "Tl", "Tl", "Tl", "Tl", "Tl", "Tl", "Tl", "Tl", "Tl", "Tl", "Tl", "Tl", "Tl", "Tl", "Tl", "Tl", "Tl", "Tl", "Tl", "Tl", "Tl", "Tl", "Tl", "Tl", "Tl", "Tl", "Tl", "Tl", "Tl", "Tl", "Tl", "Tl", "Tl", "Tl", "Tl", "Tl", "Tl", "Tl", "Tl", "Tl", "Tl", "Tl", "Tl", "Tl", "Tl", "Tl", "Tl", "Tl", "Tl", "Tl", "Tl", "Tl"], "positions_A": [[8.062, 1.932, 18.824], [8.062, 3.375, 18.826], [6.812, 4.096, 18.822], [6.812, 5.54, 18.825], [5.562, 6.261, 18.819], [5.563, 7.705, 18.819], [4.312, 8.426, 18.818], [4.312, 9.869, 18.826], [3.063, 10.591, 18.824], [3.063, 12.034, 18.829], [10.561, 1.932, 18.824], [10.561, 3.375, 18.828], [9.311, 4.097, 18.823], [9.311, 5.54, 18.826], [8.062, 6.261, 18.822], [8.062, 7.704, 18.828], [6.813, 8.426, 18.821], [6.812, 9.869, 18.826], [5.562, 10.59, 18.822], [5.562, 12.033, 18.828], [13.06, 1.932, 18.821], [13.06, 3.375, 18.824], [11.81, 4.097, 18.824], [11.811, 5.54, 18.829], [10.561, 6.262, 18.824], [10.561, 7.704, 18.83], [9.312, 8.426, 18.824], [9.312, 9.869, 18.828], [8.062, 10.591, 18.822], [8.062, 12.034, 18.825], [15.56, 1.933, 18.822], [15.56, 3.375, 18.827], [14.31, 4.097, 18.822], [14.31, 5.54, 18.825], [13.06, 6.261, 18.823], [13.061, 7.704, 18.827], [11.811, 8.425, 18.825], [11.811, 9.869, 18.832], [10.561, 10.59, 18.826], [10.561, 12.034, 18.829], [18.059, 1.932, 18.825], [18.059, 3.375, 18.828], [16.81, 4.097, 18.822], [16.81, 5.54, 18.825], [15.56, 6.261, 18.82], [15.56, 7.704, 18.822], [14.31, 8.426, 18.822], [14.31, 9.869, 18.829], [13.061, 10.59, 18.827], [13.061, 12.033, 18.829], [-0.008, -0.022, 15.31], [3.358, 0.816, 15.304], [0.957, 3.315, 15.292], [-1.441, 5.814, 15.301], [-3.861, 8.305, 15.304], [6.727, 1.649, 15.293], [4.322, 4.146, 15.306], [1.921, 6.647, 15.304], [-0.489, 9.145, 15.299], [10.096, 2.49, 15.308], [7.684, 4.977, 15.303], [5.28, 7.477, 15.29], [2.876, 9.98, 15.304], [-0.481, 1.943, 12.559], [2.884, 2.775, 12.559], [0.481, 5.273, 12.559], [-1.923, 7.77, 12.559], [-4.326, 10.268, 12.559], [6.249, 3.608, 12.559], [3.845, 6.105, 12.559], [1.442, 8.603, 12.559], [5.287, 0.278, 12.559], [9.613, 4.44, 12.559], [7.21, 6.938, 12.559], [4.807, 9.435, 12.559], [8.652, 1.11, 12.559], [0.0, 0.0, 9.894], [3.365, 0.832, 9.894], [0.961, 3.33, 9.894], [-1.442, 5.828, 9.894], [-3.845, 8.325, 9.894], [6.729, 1.665, 9.894], [4.326, 4.163, 9.894], [1.923, 6.66, 9.894], [-0.481, 9.158, 9.894], [10.094, 2.498, 9.894], [7.69, 4.995, 9.894], [5.287, 7.493, 9.894], [2.884, 9.99, 9.894], [-0.481, 1.943, 7.152], [2.884, 2.775, 7.152], [0.481, 5.273, 7.152], [-1.923, 7.77, 7.152], [-4.326, 10.268, 7.152], [6.249, 3.608, 7.152], [3.845, 6.105, 7.152], [1.442, 8.603, 7.152], [5.287, 0.278, 7.152], [9.613, 4.44, 7.152], [7.21, 6.938, 7.152], [4.807, 9.435, 7.152], [8.652, 1.11, 7.152]]}}, {"contact_thickness": "5 planes", "contact_strains": [-0.0119, -0.0119], "area_A2": 135.25, "weight": 0.5, "values": {"electron_barrier_eV": 2.199, "hole_barrier_eV": 3.422, "work_function_of_slab_underside_eV": 3.671, "vacuum_level_change_on_adding_sheet_eV": -0.434, "rigid_work_of_separation_J_per_m2": 0.289, "spacing_between_outer_planes_A": 3.551}, "largest_force_eV_per_A": 0.024, "structure_from_learned_potential": {"cell_A": [[12.497, 0.0, 0.0], [-6.249, 10.823, 0.0], [0.0, 0.0, 28.75]], "symbols": ["B", "N", "B", "N", "B", "N", "B", "N", "B", "N", "B", "N", "B", "N", "B", "N", "B", "N", "B", "N", "B", "N", "B", "N", "B", "N", "B", "N", "B", "N", "B", "N", "B", "N", "B", "N", "B", "N", "B", "N", "B", "N", "B", "N", "B", "N", "B", "N", "B", "N", "Tl", "Tl", "Tl", "Tl", "Tl", "Tl", "Tl", "Tl", "Tl", "Tl", "Tl", "Tl", "Tl", "Tl", "Tl", "Tl", "Tl", "Tl", "Tl", "Tl", "Tl", "Tl", "Tl", "Tl", "Tl", "Tl", "Tl", "Tl", "Tl", "Tl", "Tl", "Tl", "Tl", "Tl", "Tl", "Tl", "Tl", "Tl", "Tl", "Tl", "Tl", "Tl", "Tl", "Tl", "Tl", "Tl", "Tl", "Tl", "Tl", "Tl", "Tl", "Tl", "Tl", "Tl", "Tl", "Tl", "Tl", "Tl", "Tl", "Tl", "Tl", "Tl", "Tl", "Tl", "Tl"], "positions_A": [[8.05, 1.924, 21.746], [8.05, 3.366, 21.737], [6.799, 4.086, 21.743], [6.799, 5.53, 21.737], [5.55, 6.251, 21.74], [5.55, 7.696, 21.732], [4.298, 8.418, 21.742], [4.3, 9.86, 21.743], [3.05, 10.582, 21.75], [3.051, 12.025, 21.747], [10.549, 1.923, 21.749], [10.549, 3.366, 21.737], [9.298, 4.088, 21.742], [9.298, 5.531, 21.74], [8.049, 6.252, 21.744], [8.049, 7.695, 21.738], [6.8, 8.417, 21.737], [6.8, 9.86, 21.735], [5.549, 10.581, 21.747], [5.55, 12.024, 21.744], [13.048, 1.921, 21.745], [13.048, 3.366, 21.736], [11.798, 4.088, 21.737], [11.798, 5.531, 21.735], [10.547, 6.252, 21.747], [10.548, 7.695, 21.745], [9.3, 8.417, 21.749], [9.3, 9.86, 21.742], [8.05, 10.581, 21.743], [8.049, 12.024, 21.738], [15.546, 1.924, 21.745], [15.547, 3.366, 21.742], [14.298, 4.088, 21.744], [14.299, 5.531, 21.738], [13.048, 6.252, 21.743], [13.048, 7.694, 21.74], [11.798, 8.415, 21.748], [11.798, 9.86, 21.738], [10.548, 10.582, 21.744], [10.548, 12.025, 21.737], [18.046, 1.923, 21.742], [18.047, 3.366, 21.739], [16.797, 4.087, 21.747], [16.797, 5.531, 21.74], [15.548, 6.253, 21.744], [15.547, 7.696, 21.736], [14.297, 8.416, 21.742], [14.297, 9.86, 21.737], [13.048, 10.581, 21.739], [13.048, 12.025, 21.738], [-0.009, -0.036, 18.3], [3.362, 0.79, 18.288], [0.939, 3.269, 18.328], [-1.437, 5.782, 18.307], [-3.888, 8.267, 18.307], [6.718, 1.626, 18.329], [4.306, 4.123, 18.303], [1.898, 6.603, 18.292], [-0.512, 9.125, 18.306], [10.055, 2.475, 18.299], [7.659, 4.967, 18.288], [5.254, 7.46, 18.33], [2.862, 9.934, 18.29], [-0.481, 1.943, 15.469], [2.884, 2.775, 15.469], [0.481, 5.273, 15.469], [-1.923, 7.77, 15.469], [-4.326, 10.268, 15.469], [6.249, 3.608, 15.469], [3.845, 6.105, 15.469], [1.442, 8.603, 15.469], [5.287, 0.278, 15.469], [9.613, 4.44, 15.469], [7.21, 6.938, 15.469], [4.807, 9.435, 15.469], [8.652, 1.11, 15.469], [0.0, 0.0, 12.659], [3.365, 0.832, 12.659], [0.961, 3.33, 12.659], [-1.442, 5.828, 12.659], [-3.845, 8.325, 12.659], [6.729, 1.665, 12.659], [4.326, 4.163, 12.659], [1.923, 6.66, 12.659], [-0.481, 9.158, 12.659], [10.094, 2.498, 12.659], [7.69, 4.995, 12.659], [5.287, 7.493, 12.659], [2.884, 9.99, 12.659], [-0.481, 1.943, 9.848], [2.884, 2.775, 9.848], [0.481, 5.273, 9.848], [-1.923, 7.77, 9.848], [-4.326, 10.268, 9.848], [6.249, 3.608, 9.848], [3.845, 6.105, 9.848], [1.442, 8.603, 9.848], [5.287, 0.278, 9.848], [9.613, 4.44, 9.848], [7.21, 6.938, 9.848], [4.807, 9.435, 9.848], [8.652, 1.11, 9.848], [0.0, 0.0, 7.0], [3.365, 0.832, 7.0], [0.961, 3.33, 7.0], [-1.442, 5.828, 7.0], [-3.845, 8.325, 7.0], [6.729, 1.665, 7.0], [4.326, 4.163, 7.0], [1.923, 6.66, 7.0], [-0.481, 9.158, 7.0], [10.094, 2.498, 7.0], [7.69, 4.995, 7.0], [5.287, 7.493, 7.0], [2.884, 9.99, 7.0]]}, "structure_after_dft": {"cell_A": [[12.497, 0.0, 0.0], [-6.249, 10.823, 0.0], [0.0, 0.0, 28.75]], "symbols": ["B", "N", "B", "N", "B", "N", "B", "N", "B", "N", "B", "N", "B", "N", "B", "N", "B", "N", "B", "N", "B", "N", "B", "N", "B", "N", "B", "N", "B", "N", "B", "N", "B", "N", "B", "N", "B", "N", "B", "N", "B", "N", "B", "N", "B", "N", "B", "N", "B", "N", "Tl", "Tl", "Tl", "Tl", "Tl", "Tl", "Tl", "Tl", "Tl", "Tl", "Tl", "Tl", "Tl", "Tl", "Tl", "Tl", "Tl", "Tl", "Tl", "Tl", "Tl", "Tl", "Tl", "Tl", "Tl", "Tl", "Tl", "Tl", "Tl", "Tl", "Tl", "Tl", "Tl", "Tl", "Tl", "Tl", "Tl", "Tl", "Tl", "Tl", "Tl", "Tl", "Tl", "Tl", "Tl", "Tl", "Tl", "Tl", "Tl", "Tl", "Tl", "Tl", "Tl", "Tl", "Tl", "Tl", "Tl", "Tl", "Tl", "Tl", "Tl", "Tl", "Tl", "Tl", "Tl"], "positions_A": [[8.05, 1.923, 21.755], [8.05, 3.366, 21.759], [6.8, 4.087, 21.755], [6.8, 5.531, 21.758], [5.551, 6.252, 21.752], [5.551, 7.696, 21.752], [4.3, 8.417, 21.752], [4.301, 9.86, 21.762], [3.051, 10.582, 21.758], [3.051, 12.025, 21.763], [10.549, 1.923, 21.758], [10.549, 3.366, 21.76], [9.299, 4.088, 21.756], [9.299, 5.531, 21.76], [8.05, 6.252, 21.755], [8.05, 7.696, 21.76], [6.801, 8.418, 21.754], [6.8, 9.86, 21.76], [5.55, 10.581, 21.757], [5.55, 12.024, 21.762], [13.048, 1.923, 21.753], [13.048, 3.366, 21.752], [11.798, 4.088, 21.754], [11.799, 5.531, 21.76], [10.549, 6.253, 21.757], [10.549, 7.696, 21.764], [9.3, 8.417, 21.758], [9.3, 9.86, 21.762], [8.05, 10.582, 21.756], [8.05, 12.025, 21.758], [15.548, 1.924, 21.755], [15.548, 3.366, 21.76], [14.299, 4.088, 21.753], [14.298, 5.531, 21.758], [13.049, 6.252, 21.755], [13.049, 7.695, 21.761], [11.799, 8.416, 21.758], [11.799, 9.86, 21.762], [10.549, 10.582, 21.757], [10.549, 12.025, 21.76], [18.047, 1.923, 21.755], [18.048, 3.366, 21.761], [16.798, 4.088, 21.757], [16.798, 5.531, 21.76], [15.549, 6.252, 21.754], [15.548, 7.696, 21.758], [14.298, 8.417, 21.756], [14.298, 9.86, 21.761], [13.049, 10.581, 21.756], [13.049, 12.024, 21.755], [-0.011, -0.022, 18.215], [3.354, 0.812, 18.211], [0.955, 3.314, 18.191], [-1.446, 5.814, 18.207], [-3.866, 8.304, 18.212], [6.723, 1.65, 18.192], [4.317, 4.144, 18.21], [1.916, 6.648, 18.212], [-0.49, 9.144, 18.204], [10.095, 2.49, 18.215], [7.682, 4.975, 18.211], [5.274, 7.475, 18.19], [2.872, 9.982, 18.212], [-0.481, 1.943, 15.404], [2.884, 2.775, 15.404], [0.481, 5.273, 15.404], [-1.923, 7.77, 15.404], [-4.326, 10.268, 15.404], [6.249, 3.608, 15.404], [3.845, 6.105, 15.404], [1.442, 8.603, 15.404], [5.287, 0.278, 15.404], [9.613, 4.44, 15.404], [7.21, 6.938, 15.404], [4.807, 9.435, 15.404], [8.652, 1.11, 15.404], [0.0, 0.0, 12.645], [3.365, 0.832, 12.645], [0.961, 3.33, 12.645], [-1.442, 5.828, 12.645], [-3.845, 8.325, 12.645], [6.729, 1.665, 12.645], [4.326, 4.163, 12.645], [1.923, 6.66, 12.645], [-0.481, 9.158, 12.645], [10.094, 2.498, 12.645], [7.69, 4.995, 12.645], [5.287, 7.493, 12.645], [2.884, 9.99, 12.645], [-0.481, 1.943, 9.885], [2.884, 2.775, 9.885], [0.481, 5.273, 9.885], [-1.923, 7.77, 9.885], [-4.326, 10.268, 9.885], [6.249, 3.608, 9.885], [3.845, 6.105, 9.885], [1.442, 8.603, 9.885], [5.287, 0.278, 9.885], [9.613, 4.44, 9.885], [7.21, 6.938, 9.885], [4.807, 9.435, 9.885], [8.652, 1.11, 9.885], [0.0, 0.0, 7.077], [3.365, 0.832, 7.077], [0.961, 3.33, 7.077], [-1.442, 5.828, 7.077], [-3.845, 8.325, 7.077], [6.729, 1.665, 7.077], [4.326, 4.163, 7.077], [1.923, 6.66, 7.077], [-0.481, 9.158, 7.077], [10.094, 2.498, 7.077], [7.69, 4.995, 7.077], [5.287, 7.493, 7.077], [2.884, 9.99, 7.077]]}}], "notes_on_the_results": {"notes": ["in the first cell, a second start, pressed to 2.2 Å from the contact, found no lower minimum close to it", "in the second cell, a second start, pressed to 2.2 Å from the contact, found no lower minimum close to it"]}, "run_times": ["starting structure from the learned potential PET-MAD, 2 runs (102 to 115 atoms): 32 to 48 s each on 16 vCPUs (AMD EPYC).", "r²SCAN+rVV10 relaxation in our DFT code, 4 runs (102 to 115 atoms): 141 to 810 s each on 60 vCPUs (AMD EPYC, Intel Xeon).", "r²SCAN+rVV10 single point in our DFT code, 2 runs (102 to 115 atoms): 104 to 135 s each on 60 vCPUs (AMD EPYC).", "r²SCAN+rVV10 single points on the whole and its two parts in our DFT code, 2 runs (102 to 115 atoms): 102 to 116 s each on 60 vCPUs (AMD EPYC, Intel Xeon)."]}